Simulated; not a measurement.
{"formula": "Cs2SiAs2", "space_group": "Ibam", "property": "band gap under pressure", "method": {"name": "r²SCAN+rVV10, from cells of slightly less and more volume with the shape and atoms relaxed, at 0 K", "program": "dft", "known_error": "In our tests of r²SCAN on nine mostly stiff crystals without moments, the gap's dE/d ln V was on average 1.0 eV from the measured one and its dE/dP 7 meV per GPa, though a soft crystal's error per GPa can be many times that."}, "notes": ["The remaining notes are on the crystal's structure and ground state.", "The gap in r²SCAN+rVV10 is typically 20 to 30% too narrow, by our tests."], "caution": "Some of these results are doubtful; see the notes after them.", "values": {"gap_slope_with_pressure_meV_per_GPa": -20.6, "gap_slope_with_log_volume_eV": 0.41, "least_direct_gap_slope_with_log_volume_eV": 1.72, "hydrostatic_bulk_modulus_GPa": 20.1}, "structure": {"cell": {"a": 7.541, "b": 14.45, "c": 6.416}, "sites": [["Cs", "8j", 0.163, 0.3531, 0], ["Si", "4a", 0, 0, 0.25], ["As", "8j", 0.1563, 0.0911, 0]], "relaxed_in": "r²SCAN+rVV10", "starting_structure": "a measured one from the Crystallography Open Database"}, "ground_state": {"method": "r²SCAN+rVV10", "program": "dft", "energy_above_hull_meV_per_atom": 0, "band_gap_eV": 1.39, "magnetic_order": "none"}, "notes_on_the_results": {"notes": ["With 2% less and more volume (steps of 0.02 in ln V), and the shape and atoms relaxed, the pressure changes by +0.43 and −0.38 GPa, which is a bulk modulus of 20.1 GPa. Each 1% of volume changes a by 0.47%, b by 0.35% and c by 0.18%.", "The r²SCAN+rVV10 gap changes by −9 meV when squeezed and by +8 meV when stretched, so dE/d ln V is 0.41 eV and dE/dP is −20.6 meV per GPa.", "The least direct gap changes by −36 meV when squeezed and by +33 meV when stretched, so its dE/d ln V is 1.72 eV and its dE/dP is −85.4 meV per GPa.", "Its elastic constants didn't settle whether the structure is mechanically stable, and these results are for it with its symmetry kept.", "A slope of under 1 eV in the volume is within the method's error, so even its sign is unsure."]}, "run_times": {"this_property": ["r²SCAN+rVV10 relaxation in a fixed cell, 6 runs (10 atoms, 120 k-points): from 14 s (1 step) to 42 s (5 steps) on 16 vCPUs, summing to 2.7 min.", "r²SCAN+rVV10 single point with band energies, 3 runs (10 atoms, 32 k-points, bands at 26 k-points): 32 to 35 s each on 4 vCPUs (AMD EPYC), summing to 1.7 min.", "Together these used 50 vCPU-minutes."]}}